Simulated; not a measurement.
{"formula": "InNbB2O6", "space_group": "Pmn2_1", "property": "Pockels effect", "method": {"name": "r²SCAN perturbation theory for χ⁽²⁾, the Raman tensors, the Born charges and the vibrations at Γ, in a clamped cell at 0 K and at low optical frequency", "program": "The DFT code, with our own scripts for combining those by Veithen, Gonze and Ghosez's formula", "known_error": "In our tests on ten bulk crystals with gaps over 1.5 eV in r²SCAN, a main entry was typically 16% from the measured one and 0.6 to 1.3 times it, but three or four times off against films of AlN and GaN, and other entries were rougher."}, "notes": ["r is in Voigt's notation, with x, y and z along a, b and c. Symmetry gives the entries that aren't listed, and all change sign in the inverted crystal.", "Each largest value is over all polarisations of the light and directions of the field. The field's sense, which isn't given, is the one that makes r positive, and its parts' signs follow that.", "A field E changes the refractive index n by −n³rE/2.", "The remaining notes are on the crystal's structure and ground state.", "The gap in r²SCAN is typically 20 to 30% too narrow, by our tests."], "values": {"largest_r_pm_per_V": 12.8, "largest_n3r_pm_per_V": 100, "largest_n3r_over_the_permittivity_along_the_field_pm_per_V": 3.25, "of_the_largest_r": {"light_polarised": "at θ = 44° from z and φ = 0° from x", "field": "at θ = 77° from z and φ = 0° from x", "electrons_part_pm_per_V": 1.47, "ions_part_pm_per_V": 11.4, "clamped_permittivity_along_the_field": 37.0, "vibrations_that_give_most": [{"frequency_cm-1": 46, "part_pm_per_V": 9.2, "kinetic_energy": "63% on In and 23% on O"}]}, "of_the_largest_n3r_over_the_permittivity": {"light_polarised": "at θ = 41° from z and φ = 8° from x", "field": "at θ = 56° from z and φ = 51° from x", "refractive_index": 1.982, "r_pm_per_V": 8.25, "electrons_part_pm_per_V": 1.12, "ions_part_pm_per_V": 7.13, "clamped_permittivity_along_the_field": 19.8, "vibrations_that_give_most": [{"frequency_cm-1": 46, "part_pm_per_V": 4.85, "kinetic_energy": "63% on In and 23% on O"}]}, "r_pm_per_V": {"r51": -12.5, "r33": -4.74, "r42": -1.68, "r23": 1.15, "r13": -0.68}, "electrons_parts_pm_per_V": {"r51": -1.32, "r33": -0.45, "r42": 0.05, "r23": 0.04, "r13": -1.26}, "ions_parts_pm_per_V": {"r51": -11.2, "r33": -4.28, "r42": -1.72, "r23": 1.1, "r13": 0.57}, "refractive_indices_for_light_polarised": {"along a": 2.01, "along b": 1.995, "along c": 1.961}}, "structure": {"cell": {"a": 7.544, "b": 3.966, "c": 9.432}, "sites": [["In", "2a", 0, 0.1335, 0], ["Nb", "2a", 0, 0.6795, 0.3902], ["B", "4b", 0.1652, 0.471, 0.6785], ["O", "2a", 0, 0.1303, 0.3936], ["O", "2a", 0, 0.4117, 0.7413], ["O", "4b", 0.1799, 0.6187, 0.5497], ["O", "4b", 0.1912, 0.6289, 0.2532]], "relaxed_in": "r²SCAN", "starting_structure": "a calculated one from the Open Quantum Materials Database"}, "ground_state": {"method": "r²SCAN", "program": "dft", "energy_above_hull_meV_per_atom": 55, "magnetic_order": "none"}, "notes_on_the_results": {"notes": ["The electrons' response keeps r²SCAN's own gap, which is about 2.7 eV on its k-mesh, though a mesh can miss the band edges. The cell is clamped, as above its acoustic resonances, so the part that a piezoelectric strain adds is left out.", "An assumed error of 0.06 eV/Å² in the force constants could change the largest r by about 1.76 pm/V.", "The product n³r is largest for about the same light and field as r.", "An assumed error of 0.06 eV/Å² in the force constants could change the r in the largest n³r over the permittivity by about 1.00 pm/V."]}, "run_times": {"this_property": ["r²SCAN DFPT Raman tensors and χ⁽²⁾ with their ground state (20 atoms, 54 k-points, 160-point k-mesh for the density and further k-points of its own for the field's response): 2.8 min on 16 vCPUs (Intel Xeon).", "r²SCAN DFPT Γ-point phonons, permittivity and Born charges with their ground state (20 atoms, 60 k-points, further k-points of its own for the field's response): 1.8 min on 16 vCPUs (Intel Xeon).", "Together these used 74 vCPU-minutes."]}}